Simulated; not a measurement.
{"formula": "Cu2In2SiS6", "space_group": "Cc", "property": "refractive index and optical absorption", "method": {"name": "r²SCAN by independent particles, moved to HSE06's gap, without excitons, local fields, phonons or spin–orbit coupling", "program": "dft", "known_error": "In our tests on 54 crystals with direct gaps over 1.2 eV, it missed the refractive index measured below the gap by 3% on average, while Abbe numbers were about a quarter too high, and absorption near the edge was often only half the measured."}, "notes": ["The onsets share the error of HSE06's gap. In our tests on 80 compounds of Cu or Ag, HSE06 missed the measured gap by 0.35 eV on average, and was usually too narrow.", "The remaining notes are on the crystal's structure and ground state.", "r²SCAN puts Cu's and Ag's filled d levels too high, so such a compound's gap is typically 0.6 to 1.1 eV too narrow, and can close."], "caution": "Some of these results are doubtful; see the notes after them.", "values": {"refractive_index_at_long_wavelengths": 2.56, "electronic_permittivity": 6.57, "refractive_index_at_589_nm": 2.85, "refractive_index_at_589_nm_by_polarisation": {"along b": 2.84, "along a": 2.85, "perpendicular to the ab plane": 2.86}, "birefringence_at_long_wavelengths": 0.026, "birefringence_at_589_nm": 0.021, "abbe_number": null, "onset_of_direct_absorption_at_1_per_μm_eV": 1.86, "onset_above_band_gap_eV": 0.17, "onset_of_direct_absorption_at_10_per_μm_eV": 2.92, "direct_absorption_at_589_nm_per_μm": 3.7, "efficiency_of_an_ideal_solar_cell_0.5_μm_thick_by_direct_absorption_percent": 23.7}, "structure": {"cell": {"a": 11.919, "b": 6.812, "c": 12.011, "beta": 110.34}, "sites": [["Cu", "4a", 0, 0.1156, 0], ["Cu", "4a", 0.2008, 0.2714, 0.6548], ["In", "4a", 0.0167, 0.3814, 0.3053], ["In", "4a", 0.3416, 0.0711, 0.9984], ["Si", "4a", 0.267, 0.2407, 0.2401], ["S", "4a", 0.0196, 0.2276, 0.4967], ["S", "4a", 0.1906, 0.2607, 0.0536], ["S", "4a", 0.1947, 0.0119, 0.7912], ["S", "4a", 0.2143, 0.5, 0.3048], ["S", "4a", 0.3824, 0.2496, 0.6087], ["S", "4a", 0.4546, 0.242, 0.3069]], "relaxed_in": "r²SCAN", "starting_structure": "a calculated one from the Materials Project"}, "ground_state": {"method": "r²SCAN", "program": "dft", "energy_above_hull_meV_per_atom": 47, "magnetic_order": "none"}, "notes_on_the_results": {"notes": ["Every transition is moved up by 0.92 eV, which makes the least direct gap 1.69 eV, as in HSE06. That is also its band gap.", "The transition across r²SCAN's least direct gap, at Γ, is weak: its Kane energy 2|p|²/m is 0.16 eV, as a mean over polarisations. The first transition at that point whose mean Kane energy is 1 eV or more lies 0.20 eV higher.", "Some polarisation reaches 1 per μm at 1.83 eV, and at 1.92 eV all of them do, a spread of 0.09 eV. The first polarisation lies nearly perpendicular to the bc plane and the last along b, 90° apart.", "Up to 9 eV, the mean ε₂, smoothed, has peaks of 5.2 at 3.6 eV and 8.6 at 7.9 eV.", "Light of 589 nm lies above the direct gap, so the index there is the real part of a complex one, which we haven't tested and which can change fast with the wavelength. The mean index rises by 0.0255 from 656 to 486 nm, for an Abbe number of 72.5, which doesn't count, since the crystal absorbs at or near those wavelengths.", "Sunlight (AM1.5G) offers 22.7 mA/cm² above the band gap of 1.69 eV, of which a film 500 nm thick on a mirror, with no reflection at its front, absorbs 18.5. With only the radiative loss of a perfect absorber with that gap, a film's efficiency would be 23.7%. That is as uncertain as the absorption near the edge.", "The shift exceeds the gap that it corrects, so the strength of the absorption near the edge is uncertain."]}, "run_times": {"this_property": ["HSE06 single point (22 atoms, 32 k-points): 23 s on 32 vCPUs (AMD EPYC).", "r²SCAN single point with independent-particle optics, 2 runs (22 atoms, 72 k-points): 30 s (1 k-point for the optics, 32 empty bands) and 6.8 min (87 empty bands) on 16 vCPUs (AMD EPYC).", "Together these used 2.1 vCPU-hours."]}}